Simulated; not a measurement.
{"formula": "Mg5Zn4Sn", "space_group": "P4/mmm", "property": "Bader charges", "method": {"name": "r²SCAN, with Bader's analysis of the density", "program": "our DFT code", "known_error": "In our tests on over 100 crystals, our DFT code's and VASP's mean charges of an element differed by 0.01 e in the median, and by about 0.3 e at most, in perchlorates, where our DFT code's match a calculation with all the electrons."}, "notes": ["Sites are numbered by element in the order of the structure's list, and are given only where an element's atoms differ by 0.05 e or more.", "A Bader charge is not an oxidation state: in a salt it's usually smaller, and in an alloy it also counts how the atoms share the space.", "Our own script averages the atoms' charges, and gives any maximum of the density on a bond between two like atoms of a non-metal or metalloid to those atoms.", "Electrons between the atoms, as in an electride, count as an atom's unless the density has a maximum there.", "The values leave out spin–orbit coupling."], "values": {"mean_charges_e": {"Mg": 1.53, "Zn": -1.61, "Sn": -1.2}, "charges_of_unlike_sites_e": {"Zn1": -1.55, "Zn2": -1.67}, "mean_basin_volumes_Å3": {"Mg": 6.7, "Zn": 29.1, "Sn": 36.5}}, "structure": {"cell": {"a": 3.231, "c": 17.863}, "sites": [["Mg", "1a", 0, 0, 0], ["Mg", "2g", 0, 0, 0.1854], ["Mg", "2g", 0, 0, 0.3731], ["Zn", "2h", 0.5, 0.5, 0.0928], ["Zn", "2h", 0.5, 0.5, 0.2791], ["Sn", "1d", 0.5, 0.5, 0.5]], "relaxed_in": "r²SCAN", "starting_structure": "a calculated one from the Alexandria database"}, "ground_state": {"method": "r²SCAN", "program": "our DFT code", "energy_above_hull_meV_per_atom": 116, "magnetic_order": "none"}, "run_times": {"this_property": ["Our DFT code, r²SCAN single point with Bader charges (10 atoms, 484 k-points): 22 s on 4 vCPUs (Intel Xeon)."]}}